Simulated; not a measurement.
{"formula": "Ba5Ta4O15", "space_group": "P-3m1", "property": "barrier to an ion's migration", "of": {"ion": "Ba", "charge": 2, "mechanism": "vacancy", "path": "the easiest"}, "method": {"name": "r²SCAN in a supercell, on paths from nudged elastic bands in the learned potential PET-MAD", "program": "The DFT code, with UPET 0.3.1 and ASE 3.30 for the paths", "known_error": "For doubly charged ions in crystals without moments we have compared only four barriers with measurements, which plain r²SCAN missed by 0.1 to 0.3 eV, three of them too low."}, "notes": ["The barrier is the least energy, above the lowest form of one isolated vacancy, at which the hops that were found join into an endless path. The energy to make the vacancy, its binding to other defects, and zero-point motion are left out.", "The supercell has 72 atoms and repeats every 10.0 Å, with the crystal's lattice held. The vacancy is made by removing Ba²⁺, against a uniform background charge, so no polaron goes with it.", "The potential's own values, the neighbours at the saddle and the size corrections come from structures that the learned potential PET-MAD relaxed and DFT didn't. The potential was trained on r²SCAN, and has no notion of charge.", "Each energy has its own size correction, for the strain between the defect and its periodic copies, which the potential finds in a cell of 216 atoms. By a sum over point charges, the charge's interaction with its copies makes the barrier too high by about 0.9 eV divided by the static permittivity, which wasn't calculated.", "An element's sites are numbered in the order in which the structure lists them.", "Fixed settings of the search for hops, unless a run says otherwise: BFGS relaxes the defect's forms to 0.015 eV/Å or for 150 steps, whichever comes first. A band starts with 5 to 9 images between its ends, and has springs of 1 eV/Å² and the improved tangent. FIRE moves it to 0.3 eV/Å or for 25 steps, and then, with its top image climbing and looser limits for the others, to 0.04 eV/Å or for 80 steps. A band that passes a resting place is split there. A top image that hasn't settled is then moved on its own, by BFGS. A hop is given up if its ends relax to other places, if over 0.12 eV/Å is left on its top image, or if an atom jumps over 2.2 Å between images. In a larger cell BFGS relaxes each form and saddle to 0.01 eV/Å or for 110 steps, with a saddle kept from moving along its band. Any band still running 120 minutes into the search is stopped, and so is any relaxation at 180 minutes.", "Fixed settings of DFT's correction of a hop: it takes up to 10 quasi-Newton steps, which start from the potential's force constants and move no atom over 0.2 Å. They end once the next is predicted to change the energy by under 0.02 eV, or 0.06 after the last that is allowed, and that change is added. A saddle whose first forces reach 0.15 eV/Å (rms) is also tested by a step off it, if any step is left.", "The values leave out spin–orbit coupling.", "The remaining notes are on the crystal's structure and ground state.", "In a wide-gap oxide of Ti, V, Nb, Ta, Mo or W, the gap in r²SCAN is typically 0 to 15% below the measured edge of absorption, by our tests.", "With spin–orbit coupling a gap in r²SCAN is usually too narrow, so it needn't be nearer the real one than the gap without."], "caution": "Some of these results are doubtful; see the notes after them.", "structure": {"cell": {"a": 5.8, "c": 11.85}, "sites": [["Ba", "1a", 0, 0, 0], ["Ba", "2d", "1/3", "2/3", 0.2114], ["Ba", "2d", "1/3", "2/3", 0.5681], ["Ta", "2c", 0, 0, 0.3137], ["Ta", "2d", "1/3", "2/3", 0.8962], ["O", "3e", 0.5, 0, 0], ["O", "6i", 0.1633, 0.8367, 0.3859], ["O", "6i", 0.1689, 0.8311, 0.8093]], "relaxed_in": "r²SCAN", "starting_structure": "a measured one from the Crystallography Open Database"}, "values": {"barrier_eV": 1.44, "path_crosses_the_crystal": "in the ab plane", "hops_calculated_in_DFT": [{"between": "Ba3 and Ba3", "length_Å": 3.72, "saddle_above_the_lowest_form_eV": 1.44}], "neighbours_of_the_moving_ion": {"at_the_limiting_saddle": "4 O at 2.47 Å", "nearest_other_atom_there": "O at 3.56 Å", "nearest_O_there_had_they_not_moved": "2.17 Å", "nearest_O_when_it_is_on_its_lattice_site": "9 at 2.75 to 2.95 Å"}, "size_correction_in_the_barrier_eV": 0.03, "by_the_learned_potential_alone": {"barrier_eV": 1.54, "energies_along_the_limiting_hop_without_size_correction_eV": [0.38, 0.64, 1.17, 1.51, 1.15, 0.65, 0.41], "limiting_hop_bows_by_Å": 0.0}}, "ground_state": {"method": "r²SCAN", "program": "dft", "energy_above_hull_meV_per_atom": 0, "magnetic_order": "none"}, "notes_on_the_results": {"notes": ["As the potential relaxes it, without DFT, the vacancy is lowest at Ba1. It is 0.44 eV higher at Ba3 and 0.47 eV higher at Ba2.", "For the vacancy and the saddle, DFT's energy is that of a structure which the potential relaxed and DFT didn't, since DFT's forces on it were already small.", "On the potential's vacancy and saddle, r²SCAN found forces of 0.07 eV/Å (rms), so small that the energy to be gained by relaxing was only estimated.", "No barrier is given for all three directions, since the search in the learned potential found no path in all three directions among the hops of up to 6.3 Å that it screened. It dropped 7 of those, for lying over about 5 eV halfway or for sliding to another resting place. Longer hops weren't tried.", "In the supercell the potential has 1.51 eV for the saddle that limits its own easiest path, and on the same structures, with no atom moved, a second potential, PET-OMat, has 2.00 eV.", "The search follows a limited number of forms and hops, and can miss a lower path. Of 9 candidate hops, 1 was followed to a saddle."]}, "run_times": {"this_property": ["The learned potential PET-MAD, relaxations and nudged elastic bands for a vacancy's hops (71 atoms, at least 1 path, minima and saddles relaxed again with 215 atoms): 4.0 min on 16 vCPUs (Intel Xeon).", "The learned potential PET-MAD, finite-difference Hessian to precondition DFT's steps, 2 runs (71 atoms): 62 to 66 s each on 4 vCPUs (AMD EPYC).", "r²SCAN single point, 2 runs (71 atoms, 1 k-point, charged cell): 23 s each on 4 vCPUs (AMD EPYC).", "Together these used 75 vCPU-minutes."]}}